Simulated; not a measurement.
{"formula": "NaAg5Cl6", "space_group": "C2/m", "property": "band gap", "method": {"name": "HSE06, without phonons or spin–orbit coupling, but for the values that name the coupling", "program": "dft", "known_error": "In our tests on 80 compounds of Cu or Ag, HSE06 missed the measured gap by 0.35 eV on average, and was usually too narrow."}, "notes": ["HSE06's band edges were sought on its k-mesh, at points where the ground state's bands lie at or near their edges, and where its own levels pointed to a narrower gap. So a place that symmetry doesn't fix is usually taken from those bands, and is only rough.", "Coordinates of k are in the reciprocal axes of the conventional cell."], "values": {"band_gap_eV": 2.77, "gap_type": "indirect", "valence_top_at": "near k = (0.4, 0, 0.36)", "conduction_bottom_at": "Γ", "least_direct_gap_eV": 2.82, "least_direct_gap_at": "Γ", "band_gap_with_spin_orbit_eV": 2.75}, "structure": {"cell": {"a": 6.802, "b": 11.787, "c": 6.808, "beta": 109.47}, "sites": [["Na", "2a", 0, 0, 0], ["Ag", "2d", 0, 0.5, 0.5], ["Ag", "4g", 0, 0.3328, 0], ["Ag", "4h", 0, 0.1657, 0.5], ["Cl", "4i", 0.2516, 0, 0.7491], ["Cl", "8j", 0.2485, 0.3324, 0.7492]], "relaxed_in": "r²SCAN", "starting_structure": "a calculated one from the Alexandria database"}, "ground_state": {"method": "r²SCAN", "program": "dft", "energy_above_hull_meV_per_atom": 2, "band_gap_eV": 1.83, "magnetic_order": "none"}, "notes_on_the_results": {"notes": ["The gap with spin–orbit coupling is HSE06's, less the 0.02 eV that the coupling takes from the gap in r²SCAN on this structure."]}, "run_times": {"this_property": ["HSE06 single point with band energies (12 atoms, 36 k-points, bands at 4 k-points): 23 s on 16 vCPUs (Intel Xeon).", "r²SCAN+SOC single point with band energies (12 atoms, 36 k-points, with a search for the band edges over many further k-points): 16 s on 16 vCPUs (Intel Xeon).", "Together these used 10 vCPU-minutes.", "Of these, the runs added for a study of the band edges with spin–orbit coupling (methods run: r²SCAN+SOC) used 4.3 vCPU-minutes.", "A calculation may also rest on runs that weren't added for it."]}}